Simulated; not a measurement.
{"formula": "MnC4H4O4·4H2O", "space_group": "P-1", "property": "band gap", "method": {"name": "HSE06, without phonons or spin–orbit coupling", "program": "dft", "known_error": "We have no test on such salts of divalent manganese, and in our tests on ten ionic halides without moments, to which it gave 4 to 6 eV, HSE06 was 1.1 to 2.6 eV narrower than the measured band gap."}, "notes": ["The least direct gap is taken within one spin.", "Excitations within a partly filled d shell can absorb light far below this gap.", "Coordinates of k are in the reciprocal axes of the conventional cell.", "The remaining notes are on the crystal's structure and ground state.", "r²SCAN+U+rVV10 can choose the wrong magnetic order, or give one to a crystal that really has none."], "caution": "The crystal's structure or ground state is in some doubt; see the notes after the results.", "values": {"band_gap_eV": 5.34, "gap_type": "between opposite spins", "valence_top_at": "Γ", "conduction_bottom_at": "zone-boundary point k = (0.5, 0.5, 0.5)", "least_direct_gap_eV": 5.69, "least_direct_gap_at": "zone-boundary point k = (0, 0.5, 0)", "sizes_of_the_largest_moments_within_atomic_spheres_μB": {"Mn": 4.27}}, "structure": {"cell": {"a": 5.212, "b": 5.298, "c": 7.781, "alpha": 84.19, "beta": 76.22, "gamma": 78.66}, "sites": [["Mn", "1a", 0, 0, 0], ["H", "2i", 0.1312, 0.3205, 0.3484], ["H", "2i", 0.1525, 0.4389, 0.6504], ["H", "2i", 0.2019, 0.4496, 0.058], ["H", "2i", 0.2725, 0.8396, 0.6414], ["H", "2i", 0.4299, 0.259, 0.9465], ["H", "2i", 0.442, 0.9974, 0.7102], ["C", "2i", 0.0309, 0.5083, 0.4002], ["C", "2i", 0.2109, 0.6978, 0.3154], ["O", "2i", 0.2351, 0.2872, -0.0006], ["O", "2i", 0.2515, 0.7276, 0.1452], ["O", "2i", 0.3006, 0.8919, 0.7518], ["O", "2i", 0.3162, 0.8138, 0.4039]], "relaxed_in": "r²SCAN+U+rVV10 (U = 1.7 eV on Mn)", "starting_structure": "a measured one from the Crystallography Open Database"}, "ground_state": {"method": "r²SCAN+U+rVV10", "program": "dft", "energy_above_hull_meV_per_atom": 51, "band_gap_eV": 4.18, "magnetic_order": "ferromagnetic", "kind_of_order_is_decided_in_this_method": false}, "notes_on_the_results": {"notes": ["The valence top is in the majority spin, and the conduction bottom in the other.", "The remaining notes are on the crystal's structure and ground state.", "Its volume ends 5% smaller than in the measured structure from which it began. The calculation leaves out thermal and zero-point expansion.", "The magnetic order is undecided, since the lowest states are too close to rank with confidence."]}, "run_times": {"this_property": ["HSE06 single point with band energies (25 atoms, 32 k-points, bands at 6 k-points, spin-polarised): 40 s on 16 vCPUs (AMD EPYC)."]}}